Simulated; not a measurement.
{"formula": "NiMoO4", "space_group": "P2/c", "property": "Raman spectrum", "method": {"name": "harmonic modes at Γ, from force constants by displacements in r²SCAN+U, and Raman tensors by perturbation theory in PBEsol, with Placzek's formula for a powder's areas at 532 nm and 300 K, off resonance", "program": "The DFT code, with our own scripts for the modes, their symmetries and their areas", "known_error": "In our tests on 11 magnets with a gap, ten of them with a U, half of 62 measured Raman lines were met within 1.2%, and nine in ten within 3.8%."}, "notes": ["Strongest means of largest area. Widths aren't calculated, and a narrow line may stand taller.", "At third order the DFT code takes a magnet only in a GGA without a U, whose gap is usually far too narrow, and the response may then be several times too large. So the lines' areas, the permittivity and any longitudinal frequency are unsettled, and nothing that rests on them counts as a value.", "Scattering by magnons is left out.", "Wavevectors q are in the reciprocal axes of the conventional cell.", "The remaining notes are on the crystal's structure and ground state.", "In our tests on oxides of divalent Mn or Ni, the gap in r²SCAN with a U was mostly too narrow, by up to 1.8 eV.", "r²SCAN+U can choose the wrong magnetic order, or give one to a crystal that really has none."], "caution": "Some of these results are doubtful; see the notes after them.", "values": {"lines_allowed_by_symmetry": 18, "strongest_line_cm-1": null, "strongest_line_percent_of_area": null, "strongest_line_efficiency_1e-9_per_cm_per_sr": null, "total_efficiency_1e-9_per_cm_per_sr": null, "lines": [{"frequency_cm-1": 109, "symmetry": "Bg", "area_percent_of_strongest": null, "kinetic_energy_and_motion": "Mo 72%"}, {"frequency_cm-1": 175, "symmetry": "Ag", "area_percent_of_strongest": null, "kinetic_energy_and_motion": "Ni 54%, Mo 36%"}, {"frequency_cm-1": 188, "symmetry": "Bg", "area_percent_of_strongest": null, "kinetic_energy_and_motion": "Ni 79%"}, {"frequency_cm-1": 211, "symmetry": "Bg", "area_percent_of_strongest": null, "kinetic_energy_and_motion": "O 75%"}, {"frequency_cm-1": 219, "symmetry": "Bg", "area_percent_of_strongest": null, "kinetic_energy_and_motion": "Ni 60%, O 21%, Mo 19%"}, {"frequency_cm-1": 236, "symmetry": "Ag", "area_percent_of_strongest": null, "kinetic_energy_and_motion": "Ni 42%, Mo 39%, O 19%"}, {"frequency_cm-1": 304, "symmetry": "Ag", "area_percent_of_strongest": null, "kinetic_energy_and_motion": "O 91%"}, {"frequency_cm-1": 318, "symmetry": "Bg", "area_percent_of_strongest": null, "kinetic_energy_and_motion": "O 75%, Mo 16%"}, {"frequency_cm-1": 334, "symmetry": "Bg", "area_percent_of_strongest": null, "kinetic_energy_and_motion": "O 53%, Mo 25%, Ni 22%"}, {"frequency_cm-1": 366, "symmetry": "Ag", "area_percent_of_strongest": null, "kinetic_energy_and_motion": "O 98%"}, {"frequency_cm-1": 392, "symmetry": "Bg", "area_percent_of_strongest": null, "kinetic_energy_and_motion": "O 81%"}, {"frequency_cm-1": 414, "symmetry": "Ag", "area_percent_of_strongest": null, "kinetic_energy_and_motion": "O 97%"}, {"frequency_cm-1": 494, "symmetry": "Bg", "area_percent_of_strongest": null, "kinetic_energy_and_motion": "O 95%"}, {"frequency_cm-1": 528, "symmetry": "Ag", "area_percent_of_strongest": null, "kinetic_energy_and_motion": "O 99%"}, {"frequency_cm-1": 648, "symmetry": "Bg", "area_percent_of_strongest": null, "kinetic_energy_and_motion": "O 95%; stretches Mo–O"}, {"frequency_cm-1": 690, "symmetry": "Ag", "area_percent_of_strongest": null, "kinetic_energy_and_motion": "O 93%; stretches Mo–O"}, {"frequency_cm-1": 759, "symmetry": "Bg", "area_percent_of_strongest": null, "kinetic_energy_and_motion": "O 84%, Mo 16%; stretches Mo–O"}, {"frequency_cm-1": 865, "symmetry": "Ag", "area_percent_of_strongest": null, "kinetic_energy_and_motion": "O 93%; stretches Mo–O"}], "optical_modes_by_where_symmetry_allows_them": {"Raman": "8Ag + 10Bg", "infrared": "7Au + 8Bu"}, "mean_electronic_permittivity_in_PBEsol": null}, "structure": {"cell": {"a": 4.603, "b": 5.687, "c": 4.871, "beta": 90.77}, "sites": [["Ni", "2e", 0, 0.1611, 0.25], ["Mo", "2f", 0.5, 0.6862, 0.25], ["O", "4g", 0.2425, 0.122, 0.9056], ["O", "4g", 0.2798, 0.3922, 0.4341]], "relaxed_in": "r²SCAN+U (U = 2.4 eV on Ni and 2.7 eV on Mo)", "starting_structure": "a calculated one from the Materials Project"}, "ground_state": {"method": "r²SCAN+U", "program": "dft", "energy_above_hull_meV_per_atom": 0, "magnetic_order": "antiferromagnetic"}, "notes_on_the_results": {"notes": ["By the unsettled areas, the line of largest area, at 865 cm⁻¹ and of symmetry Ag, has an efficiency of 40686 × 10⁻⁹ per cm and steradian, and 57% of the area of all the lines. Together, they have 71653 in the same unit.", "With a least direct gap of only 0.91 eV in PBEsol, the Raman strengths are rough, and in our test a gap of 1.2 eV gave ZnO the wrong strongest line. They grow fast as a gap narrows, so any error in the gap shows in them, and a laser of 2.33 eV that is near the real gap, or above it, gives other strengths, by resonance.", "Its harmonic spectrum, by frozen waves, leaves it unsettled whether any mode is imaginary. The lowest came out at 6i cm⁻¹ at q = (0, 1/2, 0)."]}, "run_times": {"this_property": ["r²SCAN+U finite-difference Γ-point phonons with their ground state (24 atoms, 75 k-points, spin-polarised): 24 min on 16 vCPUs (AMD EPYC).", "PBEsol single point (24 atoms, 36 k-points, spin-polarised): 16 s on 4 vCPUs (AMD EPYC).", "PBEsol single point (24 atoms, 150 k-points, spin-polarised): 13 s on 16 vCPUs (AMD EPYC).", "PBEsol DFPT Raman tensors and χ⁽²⁾ with their ground state (24 atoms, 60 k-points, 480-point k-mesh for the field's response in a reduced basis, spin-polarised): 1.7 h on 32 vCPUs (AMD EPYC).", "PBEsol single point with band energies, 3 runs (24 atoms, 150 k-points, spin-polarised): from 12 s (bands at 11 k-points) to 29 s (bands at 157 k-points) on 16 vCPUs (AMD EPYC), summing to 61 s.", "Together these used 63 vCPU-hours."]}}